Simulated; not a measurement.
{"formula": "Ba4SrAg", "space_group": "P2_1/m", "property": "relaxed structure and formation energy", "method": {"name": "r²SCAN", "program": "dft", "known_error": "On alloys and other crystals with few anions or none in our tests, it missed measured formation enthalpies by 0.05 eV per atom and volumes by 1.5% on average. Its competing phases and elements may have used any of our builds. Put on one zero, their energies agreed within 0.13 meV per atom in nine of ten, but about one magnetic run in fifty ended in another state."}, "notes": ["A learned potential took the relaxation's first steps, and DFT finished it. No distortion of lower symmetry was looked for, except any that an order of spins or orbitals brings, so the crystal may be unstable against one.", "The hull is built from a list of measured and predicted phases of these elements, in the same method. Most of those were relaxed by a learned potential and then loosely by DFT, which in a few left the potential's cell as it was.", "In our tests the cohesive energies of 22 transition metals missed by 0.4 eV per atom on average, and a compound carries its elements' errors in proportion.", "The states at the Fermi level are averaged over about 0.1 eV.", "A label such as Ba1 counts that element's sites, in the structure's order.", "The formation energy is relative to bcc Ba, fcc Sr (ferromagnetic in r²SCAN, unlike the real metal; the moments lower that metal by about 8 meV per Sr atom) and fcc Ag.", "Our list of phases has no other structure of this formula, so none was compared.", "r²SCAN can give a metal moments that are too large, or that the real one lacks, and can choose the wrong order."], "caution": "Some of these results are doubtful; see the notes after them.", "values": {"formation_energy_eV_per_atom": -0.067, "energy_above_hull_meV_per_atom": 40, "cohesive_energy_eV_per_atom": 2.2, "band_gap_eV": 0.0, "states_at_fermi_level_per_eV_per_atom": 0.77, "unenhanced_sommerfeld_coefficient_mJ_per_K2_per_mol_of_atoms": 1.8, "density_g_per_cm3": 3.74, "volume_Å3_per_atom": 55.05, "magnetic_order": "ferromagnetic", "kind_of_order_is_decided_in_this_method": false, "net_moment_μB_per_formula_unit": 0.84, "dimensions_of_bonding": 3, "is_polar": false, "nearest_neighbours_Å": {"Ba–Ag": 3.41, "Ba–Sr": 4.1}, "neighbours": {"Ba1": "2 Ag at 3.42 and 4.02 Å, 1 Sr at 4.10 Å and 5 Ba (2 at 4.29, 1 at 4.37 and 2 at 4.45 Å)", "Ba2": "1 Ag at 3.60 Å, 4 Sr (1 at 4.28, 1 at 4.32 and 2 at 4.48 Å) and 5 Ba (2 at 4.28, 1 at 4.37 and 2 at 4.61 Å)", "Ba3": "2 Ag at 3.41 and 3.48 Å (91° apart), 7 Ba at 4.13 to 4.63 Å and 3 Sr (1 at 4.27, 1 at 4.71 and 1 at 4.74 Å)", "Sr": "11 Ba at 4.10 to 4.74 Å", "Ag": "7 Ba at 3.41 to 4.02 Å"}, "lowest_mixture_of_other_formulas": [{"formula": "Ba13Sr2", "space_group": "P-1", "share_of_atoms": 0.667, "formation_energy_eV_per_atom": -0.022, "structure_is_from": "Alexandria"}, {"formula": "BaAg", "space_group": "Pnma", "share_of_atoms": 0.178, "formation_energy_eV_per_atom": -0.267, "structure_is_from": "the Materials Project"}, {"formula": "SrAg", "space_group": "Pnma", "share_of_atoms": 0.156, "formation_energy_eV_per_atom": -0.29, "structure_is_from": "the Materials Project"}], "energy_above_that_mixture_meV_per_atom": 40}, "structure": {"cell": {"a": 7.199, "b": 8.712, "c": 10.761, "beta": 101.81}, "sites": [["Ba", "2e", 0.1161, 0.25, 0.0478], ["Ba", "2e", 0.7817, 0.25, 0.6598], ["Ba", "4f", 0.3466, 0.5129, 0.778], ["Sr", "2e", 0.217, 0.25, 0.4365], ["Ag", "2e", 0.6323, 0.25, 0.9589]], "relaxed_in": "r²SCAN", "before_relaxation": {"source": "a calculated one from the Alexandria database", "space_group": "P2_1/m", "cell": {"a": 7.092, "b": 8.592, "c": 10.879, "beta": 101.19}, "sites": [["Ba", "2e", 0.1224, 0.25, 0.0506], ["Ba", "2e", 0.7921, 0.25, 0.6657], ["Ba", "4f", 0.3397, 0.5129, 0.7754], ["Sr", "2e", 0.2275, 0.25, 0.4325], ["Ag", "2e", 0.6307, 0.25, 0.9594]]}}, "notes_on_the_results": {"notes": ["In a separate calculation of its elastic constants at 0 K, a strain lowered the structure's energy, so it came out mechanically unstable. These values are for it undistorted.", "The magnetic order is undecided, since a rougher run with opposed spins, which are slight within the atomic spheres, ended near or below parallel spins and wasn't followed up."]}, "run_times": {"relaxation_and_ground_state": ["The learned potential PET-MAD, first guess at the structure, which DFT may not use (12 atoms): 13 s on 4 vCPUs (AMD EPYC).", "r²SCAN single point, 2 runs (12 atoms): 17 s (60 k-points, light settings) and 58 s (24 k-points, spin-polarised) on 4 vCPUs (AMD EPYC).", "r²SCAN single point, 8 runs (spin-polarised, light settings): from 27 s to 87 s (both of those: 12 atoms, 60 k-points) on 16 vCPUs (AMD EPYC), summing to 7.2 min.", "r²SCAN relaxation, 4 runs (12 atoms): from 22 s (144 k-points, 2 steps) to 77 s (144 k-points, spin-polarised, 2 steps) on 16 vCPUs (AMD EPYC), summing to 3.2 min.", "r²SCAN single point with band energies (12 atoms, 144 k-points, bands at 127 k-points, spin-polarised): 1.7 min on 16 vCPUs (AMD EPYC).", "Together these used 3.3 vCPU-hours."]}}